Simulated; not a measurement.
{"formula": "BaMg2Sb2", "space_group": "P-3m1", "property": "spin–orbit splittings at the band edges", "method": {"name": "r²SCAN with spin–orbit coupling", "program": "dft", "known_error": "In our tests on 11 semiconductors with no atom heavier than tellurium, r²SCAN's split-off energies were typically 5% under the measured ones (in Carrier and Wei, arXiv:cond-mat/0403409), while its gaps are usually too narrow, and its spin splittings have had only one test against measurement (Sakano et al., arXiv:1205.3005)."}, "notes": ["The bands, and so the gap, were made self-consistent with spin–orbit coupling, with no atom moved.", "The crystal has an inversion, which with time reversal keeps every level twofold, so no band's spins are split.", "The remaining notes are on the crystal's structure and ground state.", "Without spin–orbit coupling, a narrow gap in r²SCAN+rVV10 of a compound of Sb, Te, Hg or Tl can be too wide as well as too narrow.", "With spin–orbit coupling a gap in r²SCAN+rVV10 is usually too narrow, so it needn't be nearer the real one than the gap without."], "caution": "The crystal's structure or ground state is in some doubt; see the notes after the results.", "structure": {"cell": {"a": 4.773, "c": 8.144}, "sites": [["Ba", "1a", 0, 0, 0], ["Mg", "2d", "1/3", "2/3", 0.3764], ["Sb", "2d", "1/3", "2/3", 0.7315]], "relaxed_in": "r²SCAN+rVV10", "starting_structure": "a measured one from the Crystallography Open Database"}, "values": {"r²SCAN_gap_without_the_coupling_eV": 1.19, "r²SCAN_gap_with_the_coupling_eV": 0.99, "valence_top_at": "Γ", "conduction_bottom_at": "M", "valence_split_off_energy_eV": 0.64, "valence_spin_splitting_meV": 0, "valence_spin_splitting_coefficient_α_eV_Å": 0, "conduction_spin_splitting_meV": 0, "conduction_spin_splitting_coefficient_α_eV_Å": 0}, "ground_state": {"method": "r²SCAN+rVV10", "program": "dft", "energy_above_hull_meV_per_atom": 0, "magnetic_order": "none"}, "notes_on_the_results": {"notes": ["Without the coupling, the valence edge at Γ has three levels within 63 meV. With it, the second pair of levels there lies 38 meV lower than the first, and the third 664 meV lower. That fits one threefold level which the crystal field has split, with a split-off energy of 643 meV, though the levels' orbitals weren't examined.", "Without the coupling, the conduction edge isn't a threefold level that lies clear of the other bands, so it gets no split-off energy.", "The remaining notes are on the crystal's structure and ground state.", "Learned potentials relaxed some other structures of this formula and put them higher, and DFT didn't calculate them, so one may still be lower."]}, "run_times": {"this_property": ["r²SCAN single point, 2 runs (5 atoms): 2 s (75 k-points) and 8 s (288 k-points) on 4 vCPUs.", "r²SCAN single point with band energies, 3 runs (5 atoms, 75 k-points): from 4 s (bands at 18 k-points) to 10 s (bands at 68 k-points) on 4 vCPUs, summing to 20 s.", "r²SCAN+SOC single point with band energies (5 atoms, 75 k-points, with a search for the band edges): 20 s on 16 vCPUs (AMD EPYC).", "Together these used 7.3 vCPU-minutes."]}}